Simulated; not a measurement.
{"formula": "LiInNb3Cl9", "space_group": "P-1", "property": "band gap under pressure", "method": {"name": "r²SCAN, from cells of slightly less and more volume with the shape and atoms relaxed, at 0 K", "program": "dft", "known_error": "In our tests of r²SCAN on nine mostly stiff crystals without moments, the gap's dE/d ln V was on average 1.0 eV from the measured one and its dE/dP 7 meV per GPa, though a soft crystal's error per GPa can be many times that."}, "caution": "Some of these results are doubtful; see the notes after them.", "values": {"gap_slope_with_pressure_meV_per_GPa": -24.3, "gap_slope_with_log_volume_eV": 0.51, "least_direct_gap_slope_with_log_volume_eV": 0.22, "hydrostatic_bulk_modulus_GPa": 21.1}, "structure": {"cell": {"a": 9.288, "b": 9.338, "c": 9.357, "alpha": 119.19, "beta": 104.94, "gamma": 96.86}, "sites": [["Li", "2i", 0.1154, 0.0471, 0.1886], ["In", "2i", 0.1518, 0.7305, 0.5069], ["Nb", "2i", 0.3577, 0.2986, 0.9801], ["Nb", "2i", 0.3592, 0.4273, 0.752], ["Nb", "2i", 0.3673, 0.6554, 0.1079], ["Cl", "2i", 0.1688, 0.0363, 0.9458], ["Cl", "2i", 0.1662, 0.1733, 0.6809], ["Cl", "2i", 0.1679, 0.3343, 0.4369], ["Cl", "2i", 0.1763, 0.4443, 0.1016], ["Cl", "2i", 0.177, 0.5977, 0.8326], ["Cl", "2i", 0.1982, 0.8463, 0.2484], ["Cl", "2i", 0.488, 0.0792, 0.8495], ["Cl", "2i", 0.4908, 0.2341, 0.5814], ["Cl", "2i", 0.4987, 0.3484, 0.2692]], "relaxed_in": "r²SCAN", "starting_structure": "a calculated one from the Materials Project"}, "ground_state": {"method": "r²SCAN", "program": "dft", "energy_above_hull_meV_per_atom": 0, "band_gap_eV": 1.02, "magnetic_order": "none"}, "notes_on_the_results": {"notes": ["With 2% less and more volume (steps of 0.02 in ln V), and the shape and atoms relaxed, the pressure changes by +0.47 and −0.38 GPa, which is a bulk modulus of 21.1 GPa. Each 1% of volume changes a by 0.30%, b by 0.33% and c by 0.38%, and the angles too.", "The r²SCAN gap changes by −11 meV when squeezed and by +10 meV when stretched, so dE/d ln V is 0.51 eV and dE/dP is −24.3 meV per GPa.", "The least direct gap changes by −6 meV when squeezed and by +3 meV when stretched, so its dE/d ln V is 0.22 eV and its dE/dP is −10.2 meV per GPa. The two sides differ, so that slope is rough.", "A slope of under 1 eV in the volume is within the method's error, so even its sign is unsure.", "The remaining notes are on the crystal's structure and ground state.", "At its size, the gap in r²SCAN is typically 20 to 40% too narrow, by our tests, and can be under half the real one."]}, "run_times": {"this_property": ["r²SCAN relaxation in a fixed cell, 11 runs (28 atoms, 4×4×4 k-mesh): from 27 s (1 step) to 79 s (6 steps) on 16 vCPUs (AMD EPYC), summing to 10 min.", "r²SCAN single point with band energies, 3 runs (28 atoms, 3×3×3 k-mesh): from 25 s (bands at 66 k-points) to 31 s (bands at 63 k-points) on 16 vCPUs, summing to 85 s.", "Together these used 3.1 vCPU-hours."]}}